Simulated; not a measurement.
{"film": "amorphous Ga–Zn oxide (Ga:Zn = 2:1)", "defect": "an oxygen vacancy", "method": "Plane-wave PAW DFT in VASP 6.6.1, with the potentials In_d, Ga_d_GW, Zn, O and H, at 450 eV, in a periodic amorphous cell of about 72 metal atoms, made self-consistent at the one k-point (¼, ¼, ¼). Each run begins with a rough one in PBEsol, which in a charged cell gives a BRMIX warning, as it starts from neutral atoms. Every run is a single point at a structure that r²SCAN relaxed in our DFT code, in a cell that a learned potential had quenched. A defect's structure is a minimum from a search about one site. It needn't be the lowest there, nor its charge the stable one. The cell has one defect for about 100 O, and a uniform background cancels any charge. Its O are matched to the perfect film's by the least movement, which also names any vacant site, and a distance from the defect is from the nearest of that site and its H. r²SCAN and LAK are meta-GGAs, and HSE06 is a screened hybrid. A shift is a core electron's binding energy, as XPS sees it, less its element's mean in the perfect cell. An initial-state shift has no hole, and is that of the depth of r²SCAN's 1s level, for the metals too. A shift with the hole comes from the cost in total energy of taking an electron from one atom's O 1s, In 3d, Ga 2p or Zn 2p shell and out of the cell, while the valence electrons relax, without spin, and the atoms and the other core electrons are held. That cost less the 1s level's depth is set against its mean over eight O, or two atoms of that metal, drawn at random from the perfect cell, and the difference is added to the initial-state shift. A defect's cell is aligned with the perfect one on the levels of the half of the atoms that lie furthest from the defect. The atoms described are any hydroxyl's O, the nearest metal to any H on metal and, where electrons are trapped, the nearby metal or pair of metals whose spheres gain most s electrons in r²SCAN. Beside an H, those must also match the metals that hold the electrons in our DFT code. If that leaves no O or no metal, the most changed one is added, which is that within 4 Å whose 1s level the defect moves most, up or down. In, Ga and Zn count as bonded to O within 2.65, 2.35 and 2.5 Å, and to H within 2.45, 2.2 and 2.25, and H to O within 1.3.", "film's_making": "The film is modelled by 8 cubic, periodic and stoichiometric cells of 168 atoms, with no surface and no hydrogen of their own. A learned potential cooled each from a melt, at 10 K/ps from 1,900 to 700 K, at no pressure. r²SCAN relaxed the cells to zero pressure, though a cube keeps a shear stress of about 1 GPa, and aged them: it put a vacancy (neutral, and +2) or a proton at each O, or a hydride beside each metal atom, relaxed, undid that and relaxed again, and kept any form that was over 0.04 eV lower with no O–O or metal–metal bond. A wider search can still find lower ones. A sputtered or ALD film isn't made so, and its structure may differ.", "known_errors": "An initial-state shift can have the wrong sign beside a defect: in our first 450 or so defects, r²SCAN's hole added 0.4 to 1.0 eV at a hydroxyl, and took 0.3 to 1.0 eV from a metal with trapped electrons, 0.2 ± 0.1 from a hydride's metal and 0.1 ± 0.2 from an O beside a vacancy. Beside a charged defect that was alone, with no free carriers, the shifts would be roughly 0.2 eV higher for each positive charge and lower for each negative one, which can be 100% of them, and that isn't added. The few drawn atoms leave the zero of the shifts with a hole unsure by about 0.04 eV, or 8% of a shift of 0.5 eV. In five defects' cells, a cutoff of 600 eV or four k-points moved r²SCAN's shifts by at most 0.01 eV, or 2% of their mean size. Between gases, such shifts were within about 5% of those of PySCF with all electrons, though each metal had only two or three gases. No larger cell was tried, and no second code has repeated a film.", "lab_check": "Against hydroxyls' measured O 1s shifts in eight crystalline hydroxides and oxyhydroxides, r²SCAN's were 14% (0.16 eV) off on average, mostly too small, which passes our bar of 25%. LAK's and HSE06's were 12% off. In amorphous InGaZnO₄, ZnGa₂O₄ and ZnAl₂O₄, seven separations of O 1s from a metal's line, less the same in that metal's own oxide, were 92% (0.23 eV) off in r²SCAN, which misses that bar, though the sources themselves scatter by 0.1 to 0.3 eV. The shifts of metal–metal bonds in GaSe and InSe had the right sign and were 33% too small, but are too few for a test. No shift at a vacancy or a hydride was checked.", "series": "XPS shifts: oxygen vacancies in amorphous Ga–Zn oxide (Ga:Zn = 2:1)", "cell": {"name": "cell 3, site 93", "atoms_with_no_defect": "Ga48 Zn24 O96", "side_Å": 12.69, "film's_density_g/cm³": 5.08}, "charge": "0", "metals_about_the_vacant_site_in_the_perfect_film": "Ga2Zn2", "atoms_within_4_Å_of_the_defect_or_described_below,_by_their_numbers_in_this_cell,_xyz_in_Å": "the vacant site: 0.00 0.00 0.00; Zn 59: 1.67 1.24 0.19; O 110: -0.46 -2.07 -0.16; Ga 21: 0.39 -1.44 -1.64; Ga 40: -0.39 2.07 -0.74; Zn 60: -0.50 -1.50 1.71; O 92: 1.85 0.08 1.79; O 142: 0.14 -0.05 -2.83; O 141: -2.01 1.57 -1.56; O 145: 2.24 -1.60 -1.43; O 113: -0.89 -0.27 3.17; O 90: -2.76 1.23 1.41; O 129: 2.79 1.18 -1.50; O 157: -0.06 2.26 2.67; Ga 28: -1.52 0.67 -3.10; O 121: -3.20 -1.50 -0.04; O 93: 1.09 -2.77 1.97; Ga 39: 1.17 0.99 3.31; Ga 17: 2.56 -1.58 2.09; Zn 69: 1.59 1.40 -3.10; O 104: 0.39 2.89 -2.46; O 117: -0.25 3.81 0.07; Zn 65: -2.16 -3.16 0.17; Ga 27: -1.80 1.46 3.18; Ga 13: -3.82 -0.30 1.13", "atoms": [{"line": "O 1s of atom 90", "is": "the most changed O within 4 Å", "neighbours_(and_how_many_O_each_metal_has)": "Ga at 1.88 Å (4 O), Ga at 1.88 Å (4 O), Ga at 2.03 Å (5 O)", "from_the_defect_Å": 3.34, "in_the_perfect_film": "Ga at 1.94 Å (4 O), Ga at 1.96 Å (4 O), Ga at 1.99 Å (4 O)", "moved_from_there_Å": 0.3, "initial-state_shift_in_r²SCAN_eV": 0.13, "of_which_the_change_from_the_perfect_film_eV": -0.95, "shift_with_the_hole_eV": {"r²SCAN": 0.05, "LAK": 0.05, "HSE06": 0.06}}, {"line": "Ga 2p of atom 40", "is": "a metal with a share of the trapped electrons", "neighbours": "O at 1.88, 1.92 and 2.06 Å; nearest metal Zn at 2.41 Å", "from_the_defect_Å": 2.23, "in_the_perfect_film": "O at 1.82, 1.85, 1.85 and 1.96 Å; nearest metal Zn at 2.90 Å", "moved_from_there_Å": 1.16, "s_electrons_gained_in_r²SCAN": 0.15, "initial-state_shift_in_r²SCAN_eV": -0.29, "of_which_the_change_from_the_perfect_film_eV": -0.41, "shift_with_the_hole_eV": {"r²SCAN": -0.79, "LAK": -0.81, "HSE06": -0.87}}, {"line": "Zn 2p of atom 59", "is": "a metal with a share of the trapped electrons", "neighbours": "O at 1.99, 2.02 and 2.26 Å; nearest metal Ga at 2.41 Å", "from_the_defect_Å": 2.09, "in_the_perfect_film": "O at 1.97, 2.00, 2.15, 2.20 and 2.23 Å; nearest metal Ga at 2.90 Å", "moved_from_there_Å": 0.08, "s_electrons_gained_in_r²SCAN": 0.12, "initial-state_shift_in_r²SCAN_eV": 0.7, "of_which_the_change_from_the_perfect_film_eV": 0.5, "shift_with_the_hole_eV": {"r²SCAN": 0.03, "LAK": -0.02, "HSE06": -0.02}}], "other_atoms_within_4_Å": {"columns": "the atom (and its neighbours), its distance from the defect in Å, its initial-state shift in r²SCAN, and the change in that from the perfect film, in eV", "rows": ["O 110 (GaZn2, was Ga2Zn2) 2.13 -0.18 0.40", "Ga 21 (4 O, was 5 O) 2.22 -0.19 0.22", "Zn 60 (4 O, was 5 O) 2.33 0.44 0.32", "O 92 (Ga2Zn) 2.57 0.41 0.16", "O 142 (Ga2Zn, was Ga2Zn2) 2.83 0.17 0.21", "O 141 (Ga2Zn) 2.99 -0.16 -0.19", "O 145 (Ga3) 3.11 -0.41 0.11", "O 113 (Ga2Zn) 3.30 0.16 0.19", "O 129 (GaZn3) 3.38 0.01 -0.12", "O 157 (Ga3) 3.50 0.20 -0.21", "Ga 28 (4 O) 3.52 -0.13 0.05", "O 121 (GaZn2) 3.54 -0.60 -0.30", "O 93 (Ga2Zn2) 3.57 0.17 0.11", "Ga 39 (4 O) 3.65 0.06 0.04", "Ga 17 (4 O) 3.66 -0.06 0.09", "Zn 69 (4 O) 3.76 -0.22 0.32", "O 104 (Ga2Zn2, was GaZn2) 3.81 -0.23 0.87", "O 117 (Ga3Zn, was Ga2Zn2) 3.82 -0.58 -0.31", "Zn 65 (5 O, was 6 O) 3.83 0.16 0.14", "Ga 27 (5 O, was 4 O) 3.93 0.34 -0.22", "Ga 13 (4 O) 4.00 -0.02 -0.44"]}, "initial-state_shifts_in_r²SCAN_of_the_cell's_95_O": {"mean_change_from_the_perfect_film_of_the_13_within_4_Å_eV": 0.0, "greatest_eV": {"here": 0.85, "at_the_same_sites_in_the_perfect_film": 1.07}, "number_over_+0.8_eV": {"here": 1, "at_the_same_sites_in_the_perfect_film": 4}}, "mean_seconds_for_one_hole_on_16_vCPUs,_with_the_last_two_starting_from_r²SCAN's_orbitals": {"the start in PBEsol": 243, "r²SCAN": 277, "LAK": 309, "HSE06": 2601}, "run_times": ["r²SCAN ground state, with core levels and field gradients, in VASP, 2 runs (167 to 168 atoms): 660 to 673 s each on 16 vCPUs (AMD EPYC, Intel Xeon).", "single points with a core hole in r²SCAN, then LAK, then HSE06, in VASP, 3 runs (167 atoms): 2,939 to 3,771 s each on 16 vCPUs (AMD EPYC, Intel Xeon).", "LAK ground state, with core levels and field gradients, in VASP (167 atoms): 657 s on 16 vCPUs (AMD EPYC).", "HSE06 ground state, with core levels and field gradients, in VASP (167 atoms): 3,785 s on 16 vCPUs (AMD EPYC)."]}